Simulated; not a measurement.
{"formula": "Rh4PdBe5", "space_group": "P4/mmm", "property": "electric field gradients and quadrupole couplings", "method": {"name": "r²SCAN", "program": "our DFT code", "known_error": "In our tests on 74 crystals, 83 quadrupole couplings of various elements lay typically 10% from the measured ones, and within 25% four times in five, though small ones can be far off."}, "notes": ["The gradients are for atoms at rest. Vzz is the tensor's principal value of largest size. A coupling is the size of eQVzz/h, for the isotope's tabulated quadrupole moment Q (Stone, IAEA, INDC(NDS)-0833, 2021). A site's number counts its element's sites in the structure's order.", "The gradient at Pd is what is left of large parts that cancel. In our repeats of gradients over 0.3 × 10²¹ V/m² that passed our other checks, our DFT code's and VASP's sizes differed by over a quarter at 3 of 36 sites of Pd and 12 of 55 of Pt."], "caution": "Some of these results are doubtful; see the notes after them.", "structure": {"cell": {"a": 2.776, "c": 13.841}, "sites": [["Rh", "2g", 0, 0, 0.2015], ["Rh", "2g", 0, 0, 0.4007], ["Pd", "1a", 0, 0, 0], ["Be", "1d", 0.5, 0.5, 0.5], ["Be", "2h", 0.5, 0.5, 0.1091], ["Be", "2h", 0.5, 0.5, 0.3018]], "relaxed_in": "r²SCAN", "starting_structure": "a calculated one from the Open Quantum Materials Database"}, "values": {"sites": {"Rh1": {"Vzz_1e21_V_per_m2": 1.81, "asymmetry": 0.0}, "Rh2": {"Vzz_1e21_V_per_m2": -0.46, "asymmetry": 0.0}, "Pd": {"Vzz_1e21_V_per_m2": -2.0, "asymmetry": 0.0, "isotope": "105Pd", "quadrupole_coupling_size_MHz": 32.0, "highest_NQR_line_MHz": 9.6}, "Be1": {"Vzz_1e21_V_per_m2": 0.0}, "Be2": {"Vzz_1e21_V_per_m2": 0.04}, "Be3": {"Vzz_1e21_V_per_m2": 0.0}}}, "ground_state": {"method": "r²SCAN", "program": "our DFT code", "energy_above_hull_meV_per_atom": 2, "magnetic_order": "none"}, "notes_on_the_results": {"notes": ["At Be1 and Be3, Vzz is under 0.005 in size, and is counted as zero.", "At Rh1, Rh2 and Pd, a coarser mesh of k-points may change the gradient by up to a quarter, or by 0.04 × 10²¹ V/m² where it is small.", "At Be2 the asymmetry comes out as 0.00, with Vzz along c, and 9Be's coupling and highest NQR line as 0.048 and 0.024 MHz. Only Vzz is given as a value, and it shows only that the gradient is near zero, since in a metal so small a one may be mostly the k-mesh's noise."]}, "run_times": {"this_property": ["Our DFT code, r²SCAN single point with electric field gradients (10 atoms, 3,528 k-points): 19 s on 16 vCPUs (Intel Xeon).", "Our DFT code, r²SCAN single point with electric field gradients (10 atoms, 1,734 k-points): 27 s on 4 vCPUs (Intel Xeon).", "Together these used 6.9 vCPU-minutes."]}}